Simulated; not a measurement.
{"material": "amorphous BLaO₃ on GaN", "family": "amorphous insulators on GaN and silicon carbide", "design": {"channel": "GaN", "host": "La", "guest": "B", "share": 0.5, "nitrogen": 0}, "what": "one cell of amorphous BLaO₃", "formula": "La21B21O63", "method": "Quenched from the melt with the learned potential PET-MAD, which also gave the vibrations, and relaxed with its cell in r²SCAN (our DFT code). The gap with vibrations is from one snapshot, so its difference from the gap at rest is noisy. A gap is at Γ. It passes over one filled level for every 20 anions, and up to as many empty ones that are spread over fewer than ten atoms. The optical permittivity is from r²SCAN in VASP.", "check_against_measurements": {"summary": "Barriers for holes were compared with 18 photoemission values from three groups, mostly of simple oxides on GaN. A change of insulator within one group's values was 0.63 eV off, against 1.03 eV for predicting no change, but among the metal oxides alone it was hardly better than predicting no change. Barriers for electrons failed the same check (1.6 eV off, no better than no change), and oxynitrides, the interface's own dipole and the other properties are unchecked.", "properties": {"barrier for holes": {"bar": "missed, with an error in a change of 0.63 eV, where 0.5 was allowed and predicting no change gives 1.03", "least_change_taken_as_resolved": "0.65 eV"}}, "failed": {"barrier for electrons": "an error in a change of 1.63 eV, against a bar of 0.50 and 1.60 for predicting no change"}}, "known_limit": "Against 12 measured cases on GaN and SiC, ten of this method's conduction edges were within about 0.8 eV, as often high as low. MgO's was about 3 eV too low, and that of an oxide of Al and Ti 1.5 eV too high. So a change in the barrier for electrons between insulators was no better than predicting none.", "caveats": ["By our own rule, a cell is partly crystallised if its cations' strongest Bragg peak is over half a perfect crystal's. Glassy ones have 0.15 to 0.4 of it, and some lie between.", "The hybrid's gaps of these glasses can miss those of real films by about 2 eV either way. Silica's is 9.9 eV against a measured 8.9 (Afanas'ev and Stesmans, 2000), and MgO's barriers on GaN are 2.3 eV for holes and 0.1 for electrons, against a measured 1.2 and 2.8 (Supardan and colleagues, 2019)."], "quench_ps": 14.1, "partly_crystallised": false, "density_g_cm3": 4.774, "optical_permittivity_zz": 3.329, "gap_ev": {"r2scan": 4.638, "hse06": 5.782, "dielectric_dependent_pbe0": 6.991, "dielectric_dependent_pbe0_with_vibrations": 6.697}, "cations": {"B": {"anions_around": 3.0, "median_bond_angstrom": 1.376}, "La": {"anions_around": 7.857, "median_bond_angstrom": 2.53}}, "largest_force_left_ev_angstrom": 0.073, "structure_from_learned_potential": {"lattice_angstrom": [[11.308, 0.0, 0.0], [0.0, 11.308, 0.0], [0.0, 0.0, 11.308]], "sites_fractional": [["O", 0.9453, 0.4139, 0.7726], ["B", 0.2665, 0.2976, 0.9381], ["B", 0.5776, 0.4797, 0.7035], ["La", 0.6249, 0.5412, 0.9865], ["B", 0.5489, 0.4326, 0.2788], ["O", 0.1355, 0.5, 0.5394], ["O", 0.6896, 0.1612, 0.5405], ["B", 0.2939, 0.2494, 0.3836], ["O", 0.4047, 0.9027, 0.4412], ["O", 0.3115, 0.1161, 0.7731], ["B", 0.9042, 0.8682, 0.892], ["O", 0.835, 0.484, 0.4967], ["O", 0.8021, 0.618, 0.2754], ["B", 0.7559, 0.7945, 0.6123], ["O", 0.0628, 0.635, 0.0775], ["O", 0.9352, 0.2534, 0.5833], ["O", 0.0799, 0.4245, 0.1861], ["O", 0.5961, 0.8239, 0.4201], ["O", 0.8891, 0.7839, 0.8058], ["B", 0.8046, 0.1547, 0.9493], ["O", 0.7696, 0.1018, 0.2674], ["O", 0.8195, 0.2895, 0.1795], ["B", 0.1369, 0.982, 0.35], ["O", 0.815, 0.5461, 0.9431], ["O", 0.2421, 0.5871, 0.3314], ["O", 0.4576, 0.7815, 0.8403], ["O", 0.8583, 0.8615, 0.0035], ["La", 0.0996, 0.1133, 0.9154], ["O", 0.6857, 0.699, 0.6432], ["O", 0.3731, 0.6826, 0.5785], ["O", 0.0753, 0.1199, 0.663], ["La", 0.5049, 0.1613, 0.8805], ["La", 0.6796, 0.9241, 0.099], ["La", 0.7836, 0.2783, 0.7304], ["O", 0.9766, 0.9616, 0.8585], ["O", 0.2867, 0.2098, 0.0167], ["O", 0.8988, 0.2246, 0.9194], ["O", 0.522, 0.9572, 0.9472], ["La", 0.2923, 0.4848, 0.1771], ["O", 0.3986, 0.6032, 0.0328], ["B", 0.0498, 0.3208, 0.2415], ["La", 0.967, 0.4305, 0.991], ["O", 0.8032, 0.8287, 0.2436], ["O", 0.0789, 0.0259, 0.1036], ["O", 0.061, 0.2196, 0.1692], ["O", 0.5143, 0.0565, 0.607], ["La", 0.3066, 0.0718, 0.5569], ["B", 0.3472, 0.7084, 0.0213], ["O", 0.3022, 0.1358, 0.3426], ["La", 0.3524, 0.0411, 0.1589], ["La", 0.6714, 0.5898, 0.4443], ["B", 0.3834, 0.4349, 0.8011], ["O", 0.9217, 0.0517, 0.5313], ["O", 0.7215, 0.1248, 0.8688], ["La", 0.1119, 0.354, 0.6682], ["La", 0.512, 0.8401, 0.6347], ["O", 0.7167, 0.9069, 0.6289], ["B", 0.2921, 0.9971, 0.8022], ["O", 0.5218, 0.1801, 0.1084], ["O", 0.2048, 0.9195, 0.2696], ["La", 0.8073, 0.2887, 0.3995], ["La", 0.2318, 0.7651, 0.4348], ["O", 0.545, 0.4825, 0.5903], ["O", 0.5154, 0.9405, 0.2605], ["O", 0.0105, 0.3211, 0.353], ["La", 0.8657, 0.5942, 0.7324], ["B", 0.5912, 0.1505, 0.611], ["O", 0.5278, 0.3923, 0.1614], ["O", 0.2742, 0.271, 0.5048], ["B", 0.4601, 0.8535, 0.9356], ["O", 0.0481, 0.0581, 0.3082], ["O", 0.1257, 0.7449, 0.6218], ["B", 0.9792, 0.1405, 0.5884], ["B", 0.7951, 0.1746, 0.1723], ["La", 0.2606, 0.6867, 0.7506], ["B", 0.5033, 0.8881, 0.3701], ["B", 0.0607, 0.1013, 0.1941], ["B", 0.5581, 0.2929, 0.0891], ["O", 0.296, 0.9153, 0.7102], ["O", 0.2296, 0.7211, 0.9851], ["O", 0.7922, 0.1111, 0.0642], ["La", 0.3475, 0.4828, 0.4927], ["B", 0.7601, 0.7125, 0.2147], ["O", 0.6352, 0.3901, 0.3477], ["O", 0.1567, 0.3265, 0.8975], ["La", 0.0091, 0.5472, 0.3804], ["O", 0.494, 0.4886, 0.7996], ["O", 0.4836, 0.5273, 0.3142], ["O", 0.3015, 0.4597, 0.7204], ["O", 0.1461, 0.9623, 0.4681], ["B", 0.1268, 0.6462, 0.978], ["O", 0.6103, 0.3257, 0.9848], ["O", 0.4073, 0.8146, 0.0425], ["O", 0.6753, 0.7077, 0.1273], ["O", 0.6897, 0.4701, 0.7477], ["La", 0.0071, 0.8975, 0.6519], ["O", 0.5734, 0.2358, 0.6985], ["O", 0.0418, 0.744, 0.3413], ["La", 0.7674, 0.961, 0.4258], ["La", 0.0131, 0.8227, 0.1666], ["O", 0.0999, 0.5939, 0.8745], ["O", 0.8564, 0.7742, 0.547], ["O", 0.3157, 0.3439, 0.3151], ["O", 0.2595, 0.9708, 0.9139], ["O", 0.3687, 0.3562, 0.8948]]}, "structure_after_r2scan": {"lattice_angstrom": [[11.099, -0.158, 0.182], [-0.158, 11.93, -0.555], [0.182, -0.555, 10.937]], "sites_fractional": [["O", 0.9269, 0.4215, 0.7996], ["B", 0.2525, 0.2823, 0.9446], ["B", 0.5709, 0.5, 0.7506], ["La", 0.6266, 0.5478, 0.0419], ["B", 0.556, 0.4308, 0.2997], ["O", 0.1383, 0.5329, 0.6064], ["O", 0.6989, 0.1893, 0.5366], ["B", 0.2915, 0.2692, 0.4017], ["O", 0.4021, 0.9413, 0.3672], ["O", 0.3257, 0.0764, 0.7661], ["B", 0.927, 0.8505, 0.8616], ["O", 0.8534, 0.4755, 0.4904], ["O", 0.7391, 0.6396, 0.2692], ["B", 0.7755, 0.7772, 0.6026], ["O", 0.1149, 0.57, 0.0894], ["O", 0.9363, 0.2562, 0.6022], ["O", 0.1145, 0.3545, 0.1635], ["O", 0.5775, 0.8419, 0.4129], ["O", 0.9929, 0.7767, 0.7817], ["B", 0.7882, 0.1578, 0.9222], ["O", 0.7903, 0.115, 0.248], ["O", 0.8386, 0.2906, 0.1638], ["B", 0.1299, 0.9765, 0.3271], ["O", 0.8299, 0.5496, 0.0091], ["O", 0.2376, 0.5848, 0.3656], ["O", 0.4287, 0.817, 0.8345], ["O", 0.8618, 0.8029, 0.9539], ["La", 0.0761, 0.0962, 0.9072], ["O", 0.6861, 0.7144, 0.6569], ["O", 0.3827, 0.6961, 0.577], ["O", 0.0681, 0.1222, 0.6744], ["La", 0.4912, 0.1603, 0.885], ["La", 0.7242, 0.9285, 0.0759], ["La", 0.7637, 0.3048, 0.738], ["O", 0.9232, 0.9601, 0.8372], ["O", 0.278, 0.1862, 0.9925], ["O", 0.8912, 0.2184, 0.8997], ["O", 0.5054, 0.9726, 0.9728], ["La", 0.2885, 0.4787, 0.1935], ["O", 0.3949, 0.6281, 0.0838], ["B", 0.0741, 0.2681, 0.2286], ["La", 0.9624, 0.4039, 0.0208], ["O", 0.8086, 0.8325, 0.2398], ["O", 0.9785, 0.9865, 0.0848], ["O", 0.0618, 0.1611, 0.1549], ["O", 0.5461, 0.0494, 0.5608], ["La", 0.3253, 0.0883, 0.5396], ["B", 0.3434, 0.7162, 0.0441], ["O", 0.3099, 0.162, 0.3452], ["La", 0.3866, 0.0431, 0.1813], ["La", 0.6859, 0.5755, 0.4669], ["B", 0.3746, 0.4372, 0.8404], ["O", 0.917, 0.0644, 0.5287], ["O", 0.7059, 0.1331, 0.8352], ["La", 0.1066, 0.3658, 0.6928], ["La", 0.5223, 0.8412, 0.6358], ["O", 0.7635, 0.8905, 0.5994], ["B", 0.2756, 0.9705, 0.744], ["O", 0.5118, 0.2019, 0.1121], ["O", 0.1989, 0.9336, 0.2273], ["La", 0.8355, 0.2944, 0.3983], ["La", 0.2678, 0.7813, 0.4111], ["O", 0.5449, 0.4964, 0.6324], ["O", 0.5802, 0.9667, 0.2533], ["O", 0.0394, 0.2801, 0.3466], ["La", 0.8751, 0.608, 0.8149], ["B", 0.5937, 0.1559, 0.5953], ["O", 0.5292, 0.402, 0.174], ["O", 0.2643, 0.2816, 0.5276], ["B", 0.4438, 0.8712, 0.9466], ["O", 0.0186, 0.0187, 0.2976], ["O", 0.1271, 0.7568, 0.5654], ["B", 0.9749, 0.147, 0.6003], ["B", 0.7995, 0.1823, 0.1536], ["La", 0.2167, 0.7161, 0.7393], ["B", 0.5199, 0.9109, 0.3438], ["B", 0.0155, 0.0567, 0.1812], ["B", 0.5575, 0.3045, 0.0917], ["O", 0.3119, 0.9104, 0.6348], ["O", 0.2295, 0.7091, 0.9893], ["O", 0.7639, 0.1262, 0.04], ["La", 0.3502, 0.4975, 0.5256], ["B", 0.7331, 0.7352, 0.2135], ["O", 0.6453, 0.384, 0.3547], ["O", 0.1426, 0.3015, 0.8985], ["La", 0.0282, 0.5974, 0.4521], ["O", 0.4856, 0.4943, 0.8512], ["O", 0.4983, 0.5235, 0.3522], ["O", 0.303, 0.4514, 0.75], ["O", 0.1579, 0.9697, 0.4459], ["B", 0.1455, 0.6143, 0.9841], ["O", 0.6142, 0.3294, 0.9852], ["O", 0.3952, 0.8255, 0.0523], ["O", 0.6585, 0.7414, 0.1147], ["O", 0.6857, 0.502, 0.7945], ["La", 0.0034, 0.9079, 0.6171], ["O", 0.5421, 0.2263, 0.6876], ["O", 0.0669, 0.7465, 0.3211], ["La", 0.7473, 0.994, 0.421], ["La", 0.0169, 0.7947, 0.1525], ["O", 0.0935, 0.5887, 0.8758], ["O", 0.8717, 0.7237, 0.545], ["O", 0.3192, 0.3608, 0.3437], ["O", 0.1822, 0.9297, 0.8116], ["O", 0.3505, 0.3624, 0.9323]]}, "run_times": ["r²SCAN and HSE06 on the channel's crystal in our DFT code (4 atoms): 11 s on 16 vCPUs (Intel Xeon).", "melt, quench and vibrations of the glass with PET-MAD, 6 runs (105 atoms): 2,543 to 3,599 s each on 4 vCPUs (AMD EPYC).", "r²SCAN relaxation of the glass in our DFT code, 6 runs (105 atoms): 509 to 1,582 s each on 16 vCPUs (AMD EPYC, Intel Xeon).", "levels of the glass in our DFT code, once with HSE06 and twice with dielectric-dependent PBE0, 6 runs (105 atoms): 310 to 677 s each on 16 vCPUs (AMD EPYC, Intel Xeon).", "melt and quench of the insulator on the channel with PET-MAD, 10 runs (292 atoms): 1,561 to 2,858 s each on 16 vCPUs (AMD EPYC).", "r²SCAN relaxation of the stack in our DFT code, 10 runs (382 atoms): 406 to 1,367 s each on 16 vCPUs (AMD EPYC, Intel Xeon)."]}